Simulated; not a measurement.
{"formula": "Mg2RhIrO8", "space_group": "Cmmm", "property": "band gap", "method": {"name": "HSE06, without phonons or spin–orbit coupling", "program": "dft", "known_error": "In our one test on a magnet of a 4d or 5d metal HSE06's gap was about 2 eV wider than the measured one, and in 44 magnetic insulators of 3d metals it missed by 0.7 eV on average."}, "notes": ["The least direct gap is taken within one spin.", "HSE06 with spin–orbit coupling isn't set up here for magnets.", "Spin–orbit coupling, which is left out, may change this gap.", "An atomic sphere holds only a third to three quarters of a 4d or 5d ion's spin.", "Coordinates of k are in the reciprocal axes of the conventional cell.", "The remaining notes are on the crystal's structure and ground state.", "Without a U, r²SCAN can turn an insulating oxide or halide with moments into a metal.", "The magnetic orders were compared without spin–orbit coupling, which is strong on Rh, and can change which is lowest.", "r²SCAN can give a metal moments that are too large, or that the real one lacks, and can choose the wrong order."], "caution": "Some of these results are doubtful; see the notes after them.", "values": {"band_gap_eV": 0.48, "gap_type": "indirect", "valence_top_at": "Γ", "conduction_bottom_at": "zone-boundary point k = (0, 1, 0.5)", "least_direct_gap_eV": 0.71, "least_direct_gap_at": "zone-boundary point k = (0, 1, 0.5)", "band_gap_with_spin_orbit_eV": null, "sizes_of_the_largest_moments_within_atomic_spheres_μB": {"Rh": 0.83, "O": 0.4}}, "structure": {"cell": {"a": 6.406, "b": 6.575, "c": 6.143}, "sites": [["Mg", "4k", 0, 0, 0.2458], ["Rh", "2b", 0.5, 0, 0], ["Ir", "2c", 0.5, 0, 0.5], ["O", "4g", 0.2116, 0, 0], ["O", "4h", 0.2158, 0, 0.5], ["O", "8n", 0, 0.3124, 0.2559]], "relaxed_in": "r²SCAN", "starting_structure": "a calculated one from the Alexandria database"}, "ground_state": {"method": "r²SCAN", "program": "dft", "energy_above_hull_meV_per_atom": 100, "band_gap_eV": 0.0, "band_gap_with_spin_orbit_eV": 0.0, "magnetic_order": "ferromagnetic", "kind_of_order_is_decided_in_this_method": false}, "notes_on_the_results": {"notes": ["Both edges belong to the minority spin.", "HSE06 can hold up moments and open a false gap in a compound of a 4d or 5d metal that is really a metal, as many ruthenates and molybdates are.", "The remaining notes are on the crystal's structure and ground state.", "The magnetic order is undecided, since the lowest states are too close to rank with confidence."]}, "run_times": {"this_property": ["HSE06 single point with band energies, 3 runs (12 atoms, 108 k-points, spin-polarised): from 51 s (bands at 11 k-points) to 62 s (bands at 4 k-points) on 16 vCPUs (AMD EPYC), summing to 2.8 min.", "PBEsol+U single point, 4 runs (12 atoms, 32 k-points, spin-polarised): 7 to 13 s each on 4 vCPUs (AMD EPYC), summing to 39 s.", "PBEsol+U search for the lowest filling of the orbitals (12 atoms, 32 k-points, spin-polarised, light settings): 16 s on 4 vCPUs (AMD EPYC).", "Together these used 48 vCPU-minutes."]}}